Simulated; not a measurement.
{"formula": "CsAgHfSe3", "space_group": "P2_1/m", "property": "relaxed structure and formation energy", "method": {"name": "r²SCAN+rVV10", "program": "dft"}, "notes": ["A learned potential took the relaxation's first steps, and DFT finished it. No distortion of lower symmetry was looked for, except any that an order of spins or orbitals brings, so the crystal may be unstable against one.", "The values with spin–orbit coupling rest on a further run, with no atom moved. All the others leave it out.", "The hull is built from a list of measured and predicted phases of these elements, in the same method. Most of those were relaxed by a learned potential and then loosely by DFT, which in a few left the potential's cell as it was.", "In our tests the cohesive energies of 22 transition metals missed by 0.4 eV per atom on average, and a compound carries its elements' errors in proportion.", "A label such as Se1 counts that element's sites, in the structure's order.", "The formation energy is relative to bcc Cs, fcc Ag, hcp Hf and trigonal Se.", "Our list of phases has no other structure of this formula, so none was compared.", "r²SCAN+rVV10 puts Cu's and Ag's filled d levels too high, so such a compound's gap is typically 0.6 to 1.1 eV too narrow, and can close."], "values": {"formation_energy_eV_per_atom": -1.269, "energy_above_hull_meV_per_atom": 0, "cohesive_energy_eV_per_atom": 4.39, "band_gap_eV": 0.92, "gap_is_direct": false, "least_direct_gap_eV": 0.98, "density_g_per_cm3": 6.47, "volume_Å3_per_atom": 28.09, "magnetic_order": "none", "formation_energy_with_spin_orbit_eV_per_atom": -1.267, "band_gap_with_spin_orbit_eV": 0.89, "least_direct_gap_with_spin_orbit_eV": 0.95, "dimensions_of_bonding": 3, "is_polar": false, "nearest_neighbours_Å": {"Ag–Se": 2.61, "Hf–Se": 2.62, "Cs–Se": 3.54}, "neighbours": {"Cs": "8 Se at 3.54 to 4.14 Å, 2 Cs at 3.97 Å and 2 Ag at 4.03 Å", "Ag": "4 Se (1 at 2.61, 2 at 2.69 and 1 at 2.77 Å), 2 Ag at 2.83 Å and 2 Hf at 3.25 Å [AgSe₄ tetrahedron, angles 95 to 118°]", "Hf": "6 Se at 2.62 to 2.73 Å and 2 Ag at 3.25 Å [HfSe₆ octahedron, angles 81 to 104°]", "Se1": "1 Ag at 2.61 Å, 2 Hf at 2.71 Å and 3 Cs (2 at 3.65 and 1 at 3.81 Å)", "Se2": "3 Hf (2 at 2.72 and 1 at 2.73 Å) and 2 Cs at 3.54 Å", "Se3": "1 Hf at 2.62 Å, 3 Ag (2 at 2.69 and 1 at 2.77 Å) and 3 Cs (2 at 3.62 and 1 at 4.14 Å)"}, "shortest_distances_of_other_pairs_Å": {"Hf–Hf": 3.97}, "lowest_mixture_of_other_formulas": [{"formula": "Cs2Ag2HfSe4", "space_group": "C222", "share_of_atoms": 0.75, "formation_energy_eV_per_atom": -1.153, "structure_is_from": "OQMD"}, {"formula": "HfSe2", "space_group": "P-3m1", "share_of_atoms": 0.25, "formation_energy_eV_per_atom": -1.545, "structure_is_from": "the Materials Project"}], "energy_above_that_mixture_meV_per_atom": -17}, "structure": {"cell": {"a": 8.996, "b": 3.972, "c": 10.256, "beta": 113.09}, "sites": [["Cs", "2e", 0.2446, 0.25, 0.2743], ["Ag", "2e", 0.0696, 0.25, 0.6046], ["Hf", "2e", 0.6866, 0.25, 0.1564], ["Se", "2e", 0.1245, 0.25, 0.8739], ["Se", "2e", 0.5297, 0.25, 0.8683], ["Se", "2e", 0.7449, 0.25, 0.4271]], "relaxed_in": "r²SCAN+rVV10", "before_relaxation": {"source": "a calculated one, made by putting other elements into a structure from the Materials Project or the Crystallography Open Database and relaxing it with the learned potential PET-OMat", "space_group": "P2_1/m", "cell": {"a": 9.189, "b": 4.025, "c": 10.554, "beta": 114.63}, "sites": [["Cs", "2e", 0.2419, 0.25, 0.2699], ["Ag", "2e", 0.0749, 0.25, 0.6043], ["Hf", "2e", 0.684, 0.25, 0.1589], ["Se", "2e", 0.1301, 0.25, 0.8687], ["Se", "2e", 0.5313, 0.25, 0.8719], ["Se", "2e", 0.7453, 0.25, 0.4262]]}}, "notes_on_the_results": {"notes": ["Through its 4 Se, Ag shares edges with 2 Ag and 2 Hf, and corners with 2 Ag (Ag–Se–Ag 95°) and 1 Hf. Through its 6 Se, Hf shares edges with 2 Ag and 4 Hf, and a corner with 1 Ag. That count leaves out Cs.", "The relaxed crystal is itself among the listed phases, one from OQMD.", "No moments survive from a start with parallel spins.", "The band gap is indirect, from Γ to the zone-boundary point k = (0, 0, 0.5). The least direct gap lies at Γ. Here k is in the reciprocal axes of the conventional cell."], "on_the_method": {"known_error": "On compounds with a large volume per atom in our tests, it missed measured formation enthalpies by 0.06 eV per atom and volumes by 1.7% on average. Its competing phases and elements may have used any of our builds. Put on one zero, their energies agreed within 0.13 meV per atom in nine of ten, but about one magnetic run in fifty ended in another state."}}, "run_times": {"relaxation_and_ground_state": ["The learned potential PET-MAD, first guess at the structure, which DFT may not use (12 atoms): 11 s on 4 vCPUs (Intel Xeon).", "r²SCAN+rVV10 single point, 2 runs (12 atoms): 21 s (40 k-points) and 38 s (32 k-points, spin-polarised) on 4 vCPUs (Intel Xeon).", "r²SCAN+rVV10 single point, 2 runs (12 atoms): 10 s (120 k-points) and 15 s (144 k-points) on 16 vCPUs (Intel Xeon).", "r²SCAN+rVV10 relaxation, 2 runs (12 atoms): 12 s (60 k-points, 2 steps) and 15 s (32 k-points, 6 steps) on 16 vCPUs (Intel Xeon).", "r²SCAN+rVV10 single point with band energies, 2 runs (12 atoms, 72 k-points): 16 s (bands at 21 k-points) and 51 s (bands at 141 k-points) on 16 vCPUs (Intel Xeon).", "r²SCAN+rVV10+SOC single point with band energies (12 atoms, 40 k-points, bands at 13 k-points): 28 s on 16 vCPUs (Intel Xeon).", "Together these used 44 vCPU-minutes."]}}